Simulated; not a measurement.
{"formula": "HoP5O14", "space_group": "C2/c", "property": "orbital make-up of the electronic states", "method": {"name": "r²SCAN, with Löwdin's projections of the states", "program": "our DFT code", "known_error": "In our tests on 61 crystals, our DFT code and VASP agreed within 0.05 eV on a centre and 1 point on a share nine times in ten, but another choice of orbitals often changes a share by 10 to 60% of itself, and typically moves a centre by 0.1 eV, or by 0.3 for an early metal's d and 0.7 for a metal's p."}, "notes": ["Our DFT code projects the states on free atoms' orbitals, made orthogonal by Löwdin's method, and our own script averages over energy, so counts and shares are approximate.", "A shell's centre is the mean energy of the middle 80% of its filled states, over all its element's atoms, and its marks are the means around their 10% and 90% points. Its count includes its share of the bonds, so a formally empty shell has one too.", "Energies are from the valence-band top, and states are counted down to −12 eV. A shell may have gaps between its marks, so its centre is a mean and needn't be a level. Weight in a distant band can pull a mark far out, and the centre too.", "The shares of the highest filled and the lowest empty state are means over any states that are degenerate with them. Those within 0.3 eV can differ, since a flatter band nearby can outweigh that state.", "The d shell of Ho is wide enough to take in part of the neighbours' states, so its weight in the filled states can be too high.", "The remaining notes are on the crystal's structure and ground state.", "Ho is calculated as trivalent, with its 4f electrons held in the core, so their moment and levels are left out. Its PAW file is pslibrary's, regenerated with an added f projector that was set by agreement with VASP.", "The gap in r²SCAN is usually too narrow, but the 4f levels that are left out, above all Pr's and Tb's, can really lie inside a wide gap, and make the real one narrower still."], "caution": "Some of these results are doubtful; see the notes after them.", "values": {"filled_shells": {"Ho 5d": {"electrons_per_atom": 1.1, "centre_eV": -3.73, "lower_mark_eV": -5.7, "upper_mark_eV": -1.3}, "P 3p": {"electrons_per_atom": 1.1, "centre_eV": -5.92, "lower_mark_eV": -10.2, "upper_mark_eV": -1.7}, "O 2p": {"electrons_per_atom": 4.9, "centre_eV": -3.06, "lower_mark_eV": -7.4, "upper_mark_eV": -0.6}}, "shares_within_0.3_eV_of_the_valence_band_top_percent": {"O 2p": 96, "P 3p": 1, "the rest": 2}, "shares_within_0.3_eV_of_the_conduction_band_bottom_percent": {"O 2p": 7, "P 3p": 3, "the rest": 89}, "shares_of_the_highest_filled_state_percent": {"O 2p": 97, "P 3p": 1, "the rest": 2}, "shares_of_the_lowest_empty_state_percent": {"O 2p": 6, "P 3p": 2, "the rest": 92}}, "structure": {"cell": {"a": 12.886, "b": 12.769, "c": 12.414, "beta": 91.38}, "sites": [["Ho", "4e", 0, 0.0198, 0.25], ["Ho", "4e", 0, 0.4686, 0.25], ["P", "8f", 0.0242, 0.3495, 0.5335], ["P", "8f", 0.1458, 0.0337, 0.9993], ["P", "8f", 0.149, 0.1686, 0.6031], ["P", "8f", 0.1766, 0.2482, 0.2601], ["P", "8f", 0.1824, 0.3638, 0.8908], ["O", "8f", 0.0245, 0.3994, 0.4268], ["O", "8f", 0.0601, 0.4038, 0.6332], ["O", "8f", 0.0771, 0.0652, 0.0877], ["O", "8f", 0.0861, 0.2402, 0.5223], ["O", "8f", 0.0897, 0.1285, 0.6931], ["O", "8f", 0.0916, 0.3023, 0.944], ["O", "8f", 0.112, 0.0378, 0.8857], ["O", "8f", 0.1147, 0.1547, 0.2845], ["O", "8f", 0.1276, 0.349, 0.2316], ["O", "8f", 0.1527, 0.4521, 0.8216], ["O", "8f", 0.1936, 0.0826, 0.5266], ["O", "8f", 0.2429, 0.2735, 0.8355], ["O", "8f", 0.2448, 0.2374, 0.6363], ["O", "8f", 0.2493, 0.3973, 0.9926]], "relaxed_in": "r²SCAN", "starting_structure": "a measured one from the Crystallography Open Database"}, "ground_state": {"method": "r²SCAN", "program": "our DFT code", "energy_above_hull_meV_per_atom": 0, "magnetic_order_without_4f_moments": "none"}, "notes_on_the_results": {"notes": ["What a shell has below the lowest energy that is counted, as in the 2s bands of N, O and F, is left out, so its count can be short. That limit may run through a band here, so the marks and centres of P 3p may depend on it.", "The rest of the states lies in shells that aren't named, such as most elements' outer s, or in no orbital, as between the atoms. At the conduction-band bottom it is so large that the named shells are a poor description. Most metals' empty p shells aren't projected on, so their neighbours' counts and shares take in part of that weight."]}, "run_times": {"this_property": ["Our DFT code, r²SCAN single point with density of states (80 atoms, 3×3×3 k-mesh, 180-point k-mesh for the density of states): 5.0 min on 16 vCPUs (AMD EPYC)."]}}